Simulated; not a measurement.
{"formula": "Sr4SeS3", "space_group": "C2/m", "property": "Bader charges", "method": {"name": "r²SCAN+rVV10, with Bader's analysis of the density", "program": "our DFT code", "known_error": "In our tests on over 100 crystals, our DFT code's and VASP's mean charges of an element differed by 0.01 e in the median, and by about 0.3 e at most, in perchlorates, where our DFT code's match a calculation with all the electrons."}, "notes": ["A Bader charge is not an oxidation state: in a salt it's usually smaller, and in an alloy it also counts how the atoms share the space.", "Our own script averages the atoms' charges, and gives any maximum of the density on a bond between two like atoms of a non-metal or metalloid to those atoms.", "The remaining notes are on the crystal's structure and ground state.", "The gap in r²SCAN+rVV10 is typically 20 to 30% too narrow, by our tests."], "structure": {"cell": {"a": 14.241, "b": 4.293, "c": 7.44, "beta": 100.04}, "sites": [["Sr", "4i", 0.1255, 0, 0.3804], ["Sr", "4i", 0.3714, 0, 0.129], ["Se", "2a", 0, 0, 0], ["S", "2d", 0, 0.5, 0.5], ["S", "4i", 0.2514, 0, 0.7491]], "relaxed_in": "r²SCAN+rVV10", "starting_structure": "a calculated one from the Materials Project"}, "values": {"mean_charges_e": {"Sr": 1.52, "Se": -1.49, "S": -1.53}, "mean_basin_volumes_Å3": {"Sr": 19.0, "Se": 39.5, "S": 36.1}}, "ground_state": {"method": "r²SCAN+rVV10", "program": "our DFT code", "energy_above_hull_meV_per_atom": 5, "magnetic_order": "none"}, "run_times": {"this_property": ["Our DFT code, r²SCAN+rVV10 single point with Bader charges (8 atoms, 200 k-points): 24 s on 4 vCPUs (AMD EPYC)."]}}